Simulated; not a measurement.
{"formula": "Pd8P2S", "space_group": "C2/m", "property": "electric field gradients and quadrupole couplings", "method": {"name": "r²SCAN", "program": "dft", "known_error": "In our tests on 74 crystals, 83 quadrupole couplings of various elements lay typically 10% from the measured ones, and within 25% four times in five, though small ones can be far off."}, "notes": ["The gradients are for atoms at rest. Vzz is the tensor's principal value of largest size. A coupling is the size of eQVzz/h, for the isotope's tabulated quadrupole moment Q (Stone, IAEA, INDC(NDS)-0833, 2021). A site's number counts its element's sites in the structure's order."], "caution": "Some of these results are doubtful; see the notes after them.", "structure": {"cell": {"a": 15.086, "b": 3.966, "c": 5.792, "beta": 110.58}, "sites": [["Pd", "4i", 0.0889, 0, 0.4566], ["Pd", "4i", 0.1817, 0, 0.9714], ["Pd", "4i", 0.2982, 0, 0.6703], ["Pd", "4i", 0.4573, 0, 0.1961], ["P", "4i", 0.3248, 0, 0.3096], ["S", "2a", 0, 0, 0]], "relaxed_in": "r²SCAN", "starting_structure": "a calculated one from the Alexandria database"}, "values": {"sites": {"Pd1": {"Vzz_1e21_V_per_m2": null}, "Pd2": {"Vzz_1e21_V_per_m2": null}, "Pd3": {"Vzz_1e21_V_per_m2": null}, "Pd4": {"Vzz_1e21_V_per_m2": null}, "P": {"Vzz_1e21_V_per_m2": 2.25, "asymmetry": 0.66}, "S": {"Vzz_1e21_V_per_m2": -3.7, "asymmetry": 0.65, "Vzz_axis": "at 80° to its shortest bond (to Pd)", "isotope": "33S", "quadrupole_coupling_size_MHz": 6.21, "highest_NQR_line_MHz": 3.32}}}, "ground_state": {"method": "r²SCAN", "program": "dft", "energy_above_hull_meV_per_atom": 97, "magnetic_order": "none"}, "notes_on_the_results": {"notes": ["In 10²¹ V/m², Vzz comes out as −3.51 (asymmetry 0.54) at Pd1, +2.18 (asymmetry 0.18) at Pd2, +4.8 (asymmetry 0.17) at Pd3 and +6.31 (asymmetry 0.17) at Pd4. That isn't given as a value, since it's what is left of large parts that cancel, on which our codes have disagreed.", "At S, a coarser mesh of k-points changes the gradient by 7%.", "By Löwdin's projections, S's p orbital along the axis of Vzz holds 1.55 electrons, and the two across it 1.47 each on average. These counts move charge from anions to cations, so they compare only between sites with like neighbours, and to about 0.03 electron. In our tests an imbalance of under 0.2 electron followed the gradient poorly.", "At P, a coarser mesh of k-points may change the gradient by up to a quarter, or by 0.04 × 10²¹ V/m² where it is small."]}, "run_times": {"this_property": ["r²SCAN single point with electric field gradients, 2 runs (11 atoms): 8 s (560 k-points) and 17 s (1,296 k-points) on 16 vCPUs (AMD EPYC).", "r²SCAN single point (11 atoms, 560 k-points): 10 s on 16 vCPUs (AMD EPYC).", "Together these used 9.3 vCPU-minutes."]}}